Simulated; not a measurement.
{"formula": "ScNiSi2", "space_group": "Immm", "property": "optical response and colour of a metal", "method": {"name": "r²SCAN", "program": "dft", "known_error": "In our tests on 21 metals, its reflectance near 633 nm missed the measured one by 4 percentage points in the median, but by 19 to 28 in copper, TiN and AuAl₂, and in an earlier test by 38 in VN."}, "notes": ["The spectrum is that of independent particles, without local fields or spin–orbit coupling. The free electrons' damping isn't calculated, but taken as 0.1 eV. The transitions between bands are smeared by 0.1 eV, and their lifetimes, which would smooth peaks and dips, are left out.", "A reflectance is a flat surface's at normal incidence, and the colour is that of its mirror reflection in daylight. They and ε are means over polarisations. The film is free-standing and has that mean ε, and the sunlight is AM1.5G. The sphere is far smaller than the wavelength, and a value for a range is a mean over photon energy.", "The lowest plasmon is taken as the first energy at which ε₁ rises through zero with an ε₂ under 2, or under 5 if that zero is sharp. The strongest peak of energy loss can lie far higher. Over 8 eV ε₁ often grazes zero, so the plasmon can be many eV wide, and another zero could have counted. Its energy hasn't been tested against measurement."], "structure": {"cell": {"a": 3.903, "b": 8.039, "c": 14.989}, "sites": [["Sc", "4g", 0, 0.2378, 0], ["Sc", "4i", 0, 0, 0.203], ["Ni", "8l", 0, 0.251, 0.3523], ["Si", "4i", 0, 0, 0.42], ["Si", "4j", 0.5, 0, 0.0759], ["Si", "8l", 0, 0.3428, 0.1991]], "relaxed_in": "r²SCAN", "starting_structure": "a calculated one from the Alexandria database"}, "values": {"unscreened_plasma_energy_of_free_electrons_eV": 3.77, "least_unscreened_plasma_energy_over_polarisations_eV": 2.98, "polarisation_of_plasmon_and_onset": "along a", "lowest_plasmon_eV": 18.12, "interband_onset_eV": null, "reflectance_percent": {"450 nm": 49, "550 nm": 50, "633 nm": 48, "650 nm": 48}, "permittivity_at_633_nm": {"ε1": 6.8, "ε2": 19}, "interband_ε2": {"0.5 eV": 44, "0.75 eV": 29, "1 eV": 21, "1.25 eV": 22, "1.5 eV": 23, "2 eV": 19, "3 eV": 18, "5 eV": 10}, "colour_CIELAB": {"L*": 76, "a*": 0, "b*": 0, "C*": 0}, "sunlight_absorbed_by_an_opaque_piece_percent": 47, "daylight_through_a_10_nm_film_percent": 23, "width_of_hyperbolic_range_eV": 0.0, "absorption_of_a_small_sphere_in_water_um2_per_um3": {"400 to 700 nm": 12, "700 to 1350 nm": 5.5}, "mean_interband_ε2_from_800_to_2500_nm": 26}, "ground_state": {"method": "r²SCAN", "program": "dft", "energy_above_hull_meV_per_atom": 24, "magnetic_order": "none"}, "notes_on_the_results": {"notes": ["The free electrons' plasma energy is 3.77 eV (4.3 along a, 3.0 along b and 3.9 along c). The plasmon is given for light polarised along a, where the crystal conducts best. That polarisation's ε₁ first rises through zero at 0.97 eV, but with an ε₂ of 17 that is too damped to count as a plasmon. The lowest zero that is sharp, or has little loss, is the plasmon at 18.12 eV.", "For light polarised along a, the ε₂ of the transitions between bands is already over 1 at 0.3 eV, the lowest energy that is looked at, so no onset is given. A clear window, in which it stays under 1 just above the plasmon, is looked for only where the plasmon lies under 5 eV.", "At 633 nm, depending on the polarisation, it reflects 47% along a, 48% along b and 50% along c, a contrast of 3 points.", "The absorption of a small sphere of it in water has no strong, clear peak between 0.5 and 5 eV, but rises to 49 μm² per μm³ by 5 eV. The sphere's plasmon needs ε₁ near −3.5 and a small ε₂.", "From 2.94 eV to 4.05 eV, ε₁ is negative for one polarisation and positive for another, and that is the widest of several such stretches. But to count as hyperbolic it has to be larger in size than ε₂ in both, and no such range is 0.05 eV wide. Within that stretch it comes nearest at 3.80 eV, where ε is −1.4 + 13i along a, 1.7 + 15i along b and 0.09 + 14i along c.", "The remaining notes are on the crystal's structure and ground state.", "The crystal lies 24 meV per atom above another structure of this formula, one built by analogy with a form of LuNiSi₂, in space group Cmcm."]}, "run_times": {"this_property": ["r²SCAN single point with independent-particle optics (16 atoms, 288 k-points, 144-point k-mesh for the optics, 188 bands, k·p interpolation between the k-points): 41 s on 16 vCPUs (AMD EPYC)."]}}